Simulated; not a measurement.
{"formula": "RbTlCaBr6", "space_group": "P-31c", "property": "refractive index and optical absorption", "method": {"name": "r²SCAN+rVV10 by independent particles, moved to HSE06's gap, without excitons, local fields, phonons or spin–orbit coupling", "program": "dft", "known_error": "In our tests on 54 crystals with direct gaps over 1.2 eV, it missed the refractive index measured below the gap by 3% on average, while Abbe numbers were about a quarter too high, and absorption near the edge was often only half the measured."}, "notes": ["If p, d or f levels of Tl form a band edge, spin–orbit coupling mixes them, which can brighten a weak or forbidden transition, though not one that parity forbids.", "The onsets share the error of HSE06's gap. In our tests on 150 semiconductors to which it gave 1 to 4 eV, HSE06 missed the measured gap by 0.3 eV on average, and was up to about 1 eV too narrow in ionic ones.", "The remaining notes are on the crystal's structure and ground state.", "The gap of a halide in r²SCAN+rVV10 is typically 25 to 35% too narrow, by our tests.", "With spin–orbit coupling a gap in r²SCAN+rVV10 is usually too narrow, so it needn't be nearer the real one than the gap without."], "caution": "Some of these results are doubtful; see the notes after them.", "structure": {"cell": {"a": 7.332, "c": 14.294}, "sites": [["Rb", "2b", 0, 0, 0], ["Tl", "2c", "1/3", "2/3", 0.25], ["Ca", "2d", "2/3", "1/3", 0.25], ["Br", "12i", 0.0121, 0.3818, 0.1355]], "relaxed_in": "r²SCAN+rVV10", "starting_structure": "a calculated one from the Alexandria database"}, "values": {"refractive_index_at_long_wavelengths": 1.86, "electronic_permittivity": 3.46, "refractive_index_at_589_nm": 1.96, "refractive_index_at_589_nm_by_polarisation": {"across c": 1.97, "along c": 1.93}, "birefringence_at_long_wavelengths": 0.024, "birefringence_at_589_nm": 0.041, "abbe_number": 8.6, "onset_of_direct_absorption_at_1_per_μm_eV": 2.91, "onset_above_band_gap_eV": 0.08, "onset_of_direct_absorption_at_10_per_μm_eV": 3.11, "direct_absorption_at_589_nm_per_μm": 0, "efficiency_of_an_ideal_solar_cell_0.5_μm_thick_by_direct_absorption_percent": 5.7}, "ground_state": {"method": "r²SCAN+rVV10", "program": "dft", "energy_above_hull_meV_per_atom": 29, "magnetic_order": "none"}, "notes_on_the_results": {"notes": ["Every transition is moved up by 0.67 eV, which makes the least direct gap 2.83 eV, as in HSE06. That is also its band gap.", "The transition across r²SCAN+rVV10's least direct gap, at Γ, is weak: its Kane energy 2|p|²/m is 0.20 eV, as a mean over polarisations (0.30 across c and 0.00 along c). That is summed over the 2 transitions within about 0.03 eV of the lowest. The first transition at that point whose mean Kane energy is 1 eV or more lies 0.16 eV higher.", "The polarisations' onsets lie close together: their spread, from where one reaches 1 per μm to where all do, is 0.03 eV.", "Up to 10 eV, the mean ε₂, smoothed by 0.1 eV, has peaks of 2.4 at 3.4 eV, 7.7 at 5.1 eV and 6.8 at 7.9 eV.", "Sunlight (AM1.5G) offers 2.9 mA/cm² above the band gap of 2.83 eV, of which a film 500 nm thick on a mirror, with no reflection at its front, absorbs 2.5. With only the radiative loss of a perfect absorber with that gap, a film's efficiency would be 5.7%.", "Spin–orbit coupling, which is left out, narrows the least direct gap by 0.13 eV, and may move the onsets by as much. The Abbe number would be lower, with the edge so near to blue light."]}, "run_times": {"this_property": ["HSE06 single point (18 atoms, 32 k-points): 37 s on 32 vCPUs (Intel Xeon).", "r²SCAN+rVV10 single point with independent-particle optics (18 atoms, 32 k-points, 196 bands, k·p interpolation between the k-points): 2.2 min on 4 vCPUs (Intel Xeon).", "r²SCAN+rVV10 single point with independent-particle optics (18 atoms, 32 k-points, 1 k-point for the optics, 48 empty bands): 63 s on 4 vCPUs (Intel Xeon).", "Together these used 33 vCPU-minutes."]}}